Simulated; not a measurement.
{"formula": "BaMn2Bi2", "space_group": "I4/mmm", "property": "magnetocrystalline anisotropy and orbital moments", "method": {"name": "r²SCAN with spin–orbit coupling, in the projected form, by second variation", "program": "dft", "known_error": "On insulators with first-row d³ or high-spin d⁵ ions in our tests, it missed the measured anisotropy by up to 0.35 meV per magnetic atom. On eight of those in the DFT code, second variation missed by up to 0.13 meV, which was half of that crystal's measured value, and gave the wrong sign for one with a tiny anisotropy. r²SCAN has no unique form for spins that can tilt. On 60 random magnets with small cells, in the DFT code but with older PAW data and coarser k-meshes, the spin–orbit part in its multicollinear form, which we trust less, differed from the projected form's by a median of 21%, and had the other sign for 6. In the projected form, second variation came within 10% of self-consistent runs for 56 of the 58 of those that had both."}, "notes": ["In the calculated order, spins are opposed in all of the Mn–Mn pairs at 3.17 Å and in none at 4.48 Å. The real crystal's pattern can be another.", "With so heavy an element, second variation can be a third off a self-consistent result.", "None of the insulators with first-row d³ or high-spin d⁵ ions that we set against measurement had a measured anisotropy over 0.3 meV per magnetic atom. Where the calculated one was larger, PBE and r²SCAN have differed by as much as a factor of two or three.", "The anisotropy is for 0 K, and includes the dipolar energy. We haven't tested the orbital moments against measurements.", "The remaining notes are on the crystal's structure and ground state.", "The ground state's two gaps alone don't show whether spin–orbit coupling has inverted the bands.", "Without spin–orbit coupling, the gap in r²SCAN+rVV10 of a compound of Pb, Bi or Po can be far wider than the real one, as it is in PbTe and Bi₂Te₃.", "With spin–orbit coupling a gap in r²SCAN+rVV10 is usually too narrow, unless the bands are inverted, so it needn't be nearer the real one than the gap without.", "r²SCAN+rVV10 can choose the wrong magnetic order, or give one to a crystal that really has none."], "values": {"anisotropy_constant_MJ_per_m3": 2.05, "anisotropy_energy_meV_per_magnetic_atom": 0.94, "easy_axis": "c", "direction_is_clear_of_the_known_error": true, "orbital_moments_μB": {"spins along c": {"Mn": 0.076}, "spins along a": {"Mn": 0.061}}}, "structure": {"cell": {"a": 4.479, "c": 14.611}, "sites": [["Ba", "2a", 0, 0, 0], ["Mn", "4d", 0, 0.5, 0.25], ["Bi", "4e", 0, 0, 0.3679]], "relaxed_in": "r²SCAN+rVV10", "starting_structure": "a calculated one from the Materials Project"}, "measured": ["The measured direction of the moments is along c, at 4 K, by neutron diffraction, on a single crystal (Calder et al., arXiv:1310.7317, 2013).", "A measured direction is that of the real order, which may not be the calculated one, and can change with temperature."], "ground_state": {"method": "r²SCAN+rVV10", "program": "dft", "energy_above_hull_meV_per_atom": null, "magnetic_order": "antiferromagnetic"}, "notes_on_the_results": {"notes": ["Spin–orbit coupling is added to the collinear state by second variation. In r²SCAN the spin moments within atomic spheres are Mn ±4.25 μB. Without spin–orbit coupling, and on a rough k-mesh, the gap is about 0.4 eV.", "The easy axis is c. Spins at right angles to it, along a, cost 0.94 meV per magnetic atom more, so K = 2.05 MJ/m³, to within about 0.04 from the k-points and their smearing.", "In meV per magnetic atom, the energy along a less that along c is made of +0.87 from spin–orbit coupling in second variation and +0.06 from the dipolar fields between the atoms (without a sample's shape). Half the change in each element's spin–orbit energy is Ba −0.05, Mn +0.15, Bi +0.50. That splits what two elements cause together equally between them, and would add up to the first part if second order were exact.", "Orbital moments are means over a site's atoms, projected on orthogonalised (Löwdin) atomic orbitals, in second variation, and positive where parallel to the atom's spin.", "The dipolar part is summed over the spin density of the run without spin–orbit coupling. It leaves out each atom's field on itself, taking an atom to be all the points that lie nearest to it.", "In its projected form, r²SCAN sees the spin density only along the direction that is being tested, so a tilt of the spins away from that direction has no exchange field.", "The finest k-mesh has 3,969 points, with a smearing of 0.05 eV. The directions are compared by their free energies at that smearing. The PAW data and the cutoff, of 528 eV, are the defaults of the DFT code."]}, "run_times": {"this_property": ["r²SCAN single point (5 atoms, 147 k-points, spin-polarised): 8 s on 4 vCPUs (AMD EPYC).", "NumPy and SciPy, dipolar sum over the spin density: 2 s on 4 vCPUs (AMD EPYC).", "r²SCAN single point with force-theorem magnetic anisotropy, continued from the converged state, 2 runs (5 atoms, 147 k-points, spin-polarised): 55 s (1,176-point k-mesh for the non-self-consistent bands) and 96 s (3,969-point k-mesh for the non-self-consistent bands) on 4 vCPUs (AMD EPYC).", "Together these used 11 vCPU-minutes."]}}